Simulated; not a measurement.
{"formula": "SmCoGa2", "space_group": "Cmmm", "property": "electric field gradients and quadrupole couplings", "method": {"name": "r²SCAN", "program": "our DFT code", "known_error": "In our tests on 74 crystals, none a known magnet or with a U, 83 quadrupole couplings lay typically 10% from the measured ones, but small ones can be far off, and in four salts with nearly degenerate d orbitals Fe's Mössbauer splittings were mostly 1.6 to 3 times too large."}, "notes": ["The gradients are for atoms at rest. Vzz is the tensor's principal value of largest size. A coupling is the size of eQVzz/h, for the isotope's tabulated quadrupole moment Q (Stone, IAEA, INDC(NDS)-0833, 2021). A site's number counts its element's sites in the structure's order.", "The gradients are those of the magnetic state, whose order, uneven filling of the orbitals or slight distortion can give a site a gradient or an asymmetry that the structure's symmetry forbids. Where it makes a site's atoms differ, the largest is given. An NQR line leaves out the hyperfine field of that order, which would split it.", "In our tests on five metals of lanthanides with 4f in the core, each relaxed in both codes, our DFT code's and VASP's gradients at atoms other than the lanthanide and Pt differed by up to a quarter, and small ones and their asymmetries by more.", "Any hyperfine field from the 4f moments of Sm is left out.", "The remaining notes are on the crystal's structure and ground state.", "Sm is calculated as trivalent, with its 4f electrons held in the core, so their moment and levels are left out. Its PAW file is pslibrary's, regenerated with an added f projector that was set by agreement with VASP.", "r²SCAN puts the magnetic metals Cr, Fe and Co too low in energy beside many of their compounds, so one that has been made can seem unstable, most of all where that element is among its competing phases.", "r²SCAN can give a metal moments that are too large, or that the real one lacks, and can choose the wrong order."], "caution": "Some of these results are doubtful; see the notes after them.", "structure": {"cell": {"a": 4.115, "b": 17.623, "c": 4.092}, "sites": [["Sm", "4i", 0, 0.3557, 0], ["Co", "4j", 0, 0.0723, 0.5], ["Ga", "2a", 0, 0, 0], ["Ga", "2c", 0.5, 0, 0.5], ["Ga", "4j", 0, 0.2083, 0.5]], "relaxed_in": "r²SCAN", "starting_structure": "a calculated one from the Materials Project"}, "values": {"sites": {"Sm": {"Vzz_1e21_V_per_m2": null}, "Co": {"Vzz_1e21_V_per_m2": -5.54, "asymmetry": 0.32, "isotope": "59Co", "quadrupole_coupling_size_MHz": 56.3, "highest_NQR_line_MHz": 11.9}, "Ga1": {"Vzz_1e21_V_per_m2": 13.8, "asymmetry": 0.4, "Vzz_axis": "along a", "isotope": "69Ga", "quadrupole_coupling_size_MHz": 57.0, "highest_NQR_line_MHz": 29.2}, "Ga2": {"Vzz_1e21_V_per_m2": 13.4, "asymmetry": 0.21, "Vzz_axis": "along c", "isotope": "69Ga", "quadrupole_coupling_size_MHz": 55.4, "highest_NQR_line_MHz": 27.9}, "Ga3": {"Vzz_1e21_V_per_m2": -6.54, "asymmetry": 0.84, "Vzz_axis": "along b (towards a neighbouring Co)", "isotope": "69Ga", "quadrupole_coupling_size_MHz": 27.0, "highest_NQR_line_MHz": 15.0}}}, "ground_state": {"method": "r²SCAN", "program": "our DFT code", "energy_above_hull_meV_per_atom": 67, "magnetic_order_without_4f_moments": "antiferromagnetic"}, "notes_on_the_results": {"notes": ["In 10²¹ V/m², Vzz comes out as +7.41 (asymmetry 0.17) at Sm. That isn't given as a value, since the 4f electrons are frozen as a round shell, which leaves out their own gradient.", "By Löwdin's projections, Ga1's p orbital along the axis of Vzz holds 0.63 electrons, and the two across it 0.89 each on average; Ga2's p orbital along the axis of Vzz holds 0.63 electrons, and the two across it 0.88 each on average; Ga3's p orbital along the axis of Vzz holds 0.89 electrons, and the two across it 0.78 each on average. These counts move charge from anions to cations, so they compare only between sites with like neighbours, and to about 0.03 electron. In our tests such counts followed large changes of a gradient, but not always those of about 10%.", "At Co, a coarser mesh of k-points may change the gradient by up to a quarter, or by 0.04 × 10²¹ V/m² where it is small.", "Where the asymmetry is near 1, Vzz's sign and axis say little.", "The remaining notes are on the crystal's structure and ground state.", "In its magnetic order, a distortion strains the crystal by up to 0.2% and shifts atoms by up to 0.01 Å, which is averaged out in the structure that is given."]}, "run_times": {"this_property": ["Our DFT code, r²SCAN single point with electric field gradients, 2 runs (16 atoms, spin-polarised): 91 s (288 k-points) and 2.4 min (640 k-points) on 16 vCPUs (AMD EPYC).", "Our DFT code, r²SCAN single point (16 atoms, 288 k-points, spin-polarised): 1.8 min on 16 vCPUs (AMD EPYC).", "Together these used 91 vCPU-minutes."]}}